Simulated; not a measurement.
{"formula": "KZnSeF", "space_group": "P6_3mc", "property": "refractive index and optical absorption", "method": {"name": "r²SCAN by independent particles, moved to HSE06's gap, without excitons, local fields, phonons or spin–orbit coupling", "program": "dft", "known_error": "In our tests on 54 crystals with direct gaps over 1.2 eV, it missed the refractive index measured below the gap by 3% on average, while Abbe numbers were about a quarter too high, and absorption near the edge was often only half the measured."}, "notes": ["The onsets share the error of HSE06's gap. In our tests on 150 semiconductors to which it gave 1 to 4 eV, HSE06 missed the measured gap by 0.3 eV on average, and was up to about 1 eV too narrow in ionic ones.", "The remaining notes are on the crystal's structure and ground state.", "The gap in r²SCAN is typically 20 to 30% too narrow, by our tests."], "caution": "Some of these results are doubtful; see the notes after them.", "structure": {"cell": {"a": 4.067, "c": 12.429}, "sites": [["K", "2b", "1/3", "2/3", 0], ["Zn", "2a", 0, 0, 0.2383], ["Se", "2b", "1/3", "2/3", 0.2969], ["F", "2a", 0, 0, 0.0809]], "relaxed_in": "r²SCAN", "starting_structure": "a calculated one from the Alexandria database"}, "values": {"refractive_index_at_long_wavelengths": 1.95, "electronic_permittivity": 3.8, "refractive_index_at_589_nm": 2.03, "refractive_index_at_589_nm_by_polarisation": {"across c": 2.15, "along c": 1.78}, "birefringence_at_long_wavelengths": 0.29, "birefringence_at_589_nm": 0.364, "abbe_number": 14, "onset_of_direct_absorption_at_1_per_μm_eV": 3.17, "onset_above_band_gap_eV": 0.01, "onset_of_direct_absorption_at_10_per_μm_eV": 3.56, "direct_absorption_at_589_nm_per_μm": 0, "efficiency_of_an_ideal_solar_cell_0.5_μm_thick_by_direct_absorption_percent": 3.0}, "ground_state": {"method": "r²SCAN", "program": "dft", "energy_above_hull_meV_per_atom": 1, "magnetic_order": "none"}, "notes_on_the_results": {"notes": ["Every transition is moved up by 0.58 eV, which makes the least direct gap 3.16 eV, as in HSE06. That is also its band gap.", "The transition across r²SCAN's least direct gap, at Γ, is allowed: its Kane energy 2|p|²/m is 8.75 eV, as a mean over polarisations (13 across c and 0.00 along c). That is summed over the 4 transitions within about 0.03 eV of the lowest.", "Some polarisation reaches 1 per μm at 3.16 eV, and at 4.22 eV all of them do, a spread of 1.06 eV. By axis, it is first reached at 3.16 eV across c and 4.22 eV along c.", "Up to 10 eV, the mean ε₂, smoothed by 0.1 eV, has peaks of 8.3 at 5.8 eV, 6.2 at 6.8 eV, 3.5 at 7.6 eV and 5.1 at 8.8 eV.", "Sunlight (AM1.5G) offers 1.2 mA/cm² above the band gap of 3.16 eV, of which a film 500 nm thick on a mirror, with no reflection at its front, absorbs 1.1. With only the radiative loss of a perfect absorber with that gap, a film's efficiency would be 3.0%.", "Spin–orbit coupling, which is left out, narrows the least direct gap by 0.13 eV, and may move the onsets by as much."]}, "run_times": {"this_property": ["HSE06 single point (8 atoms, 72 k-points): 24 s on 16 vCPUs (Intel Xeon).", "r²SCAN single point with independent-particle optics (8 atoms, 147 k-points, 78 bands, k·p interpolation between the k-points): 37 s on 4 vCPUs (Intel Xeon).", "r²SCAN single point with independent-particle optics (8 atoms, 147 k-points, 1 k-point for the optics, 16 empty bands): 18 s on 4 vCPUs (Intel Xeon).", "Together these used 10 vCPU-minutes."]}}